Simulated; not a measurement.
{"formula": "BaBr2", "space_group": "P-62m", "property": "Seebeck coefficient against doping and temperature", "of": {"carriers": "holes"}, "method": {"name": "Boltzmann equation at a constant relaxation time, on r²SCAN's bands with spin–orbit coupling and without rVV10", "program": "The DFT code and BoltzTraP2 26.3.1", "known_error": "In our only tests with gaps over 1 eV in r²SCAN, on three oxides and TiCoSb, whose gaps reach 2.2 eV, it fell short of all 14 measured coefficients, typically by a third."}, "notes": ["BoltzTraP2 interpolated the bands from 48 k-points that symmetry leaves distinct, and misses further points near the edges by about 2 meV.", "Each mass is that of one parabolic band with as many holes and the same conductivity or Seebeck coefficient.", "The values without an axis are for grains of all orientations side by side.", "While one sign of carrier conducts, the coefficient depends on how the relaxation time changes with energy, and not on its length. The second set of values has scattering in proportion to the density of states, which in doped crystals missed measurements by more, nearly always falling short, and sometimes had the wrong sign.", "The highest power factor is sought among the dopings of 10¹⁷ to 10²¹ per cm³ that give the coefficient the carriers' own sign, and leave the Fermi level within 0.5 eV of the gap.", "Doping only moves the Fermi level in the static crystal's bands, which is crude at 10²¹ per cm³. Phonon drag and polarons are left out, and whether the crystal can be so doped or so heated isn't calculated.", "The remaining notes are on the crystal's structure and ground state.", "The gap of a halide in r²SCAN+rVV10 is typically 25 to 35% too narrow, by our tests."], "structure": {"cell": {"a": 8.482, "c": 4.826}, "sites": [["Ba", "1a", 0, 0, 0], ["Ba", "2d", "1/3", "2/3", 0.5], ["Br", "3f", 0.4093, 0, 0], ["Br", "3g", 0.7435, 0, 0.5]], "relaxed_in": "r²SCAN+rVV10", "starting_structure": "a calculated one from the Materials Cloud three-dimensional crystals database, as copied in the data set Massive Atomic Diversity"}, "values": {"net_doping_per_cm3": [1e+18, 1e+19, 1e+20, 1e+21], "seebeck_coefficient_microvolt_per_K": {"300 K": [648, 450, 256, 91], "600 K": [728, 529, 332, 142], "900 K": [768, 569, 371, 176]}, "seebeck_coefficient_with_scattering_by_density_of_states_microvolt_per_K": {"300 K": [584, 387, 199, 46], "600 K": [673, 475, 278, 94], "900 K": [721, 522, 325, 132]}, "seebeck_coefficient_by_axis_microvolt_per_K": {"a": {"300 K": [650, 452, 259, 91], "600 K": [728, 530, 333, 142], "900 K": [770, 572, 374, 179]}, "c": {"300 K": [644, 446, 253, 91], "600 K": [726, 527, 330, 141], "900 K": [764, 565, 367, 171]}}, "conductivity_over_relaxation_time_1e18_per_ohm_m_s": {"300 K": [0.013, 0.13, 1.3, 12], "600 K": [0.011, 0.11, 1.0, 9.0], "900 K": [0.008, 0.08, 0.79, 7.0]}, "conductivity_over_relaxation_time_by_axis_1e18_per_ohm_m_s": {"a": {"300 K": [0.013, 0.13, 1.3, 11], "600 K": [0.01, 0.1, 1.0, 8.7], "900 K": [0.0078, 0.078, 0.77, 6.8]}, "c": {"300 K": [0.015, 0.15, 1.4, 12], "600 K": [0.011, 0.11, 1.1, 9.6], "900 K": [0.0085, 0.085, 0.84, 7.3]}}, "fermi_level_below_the_valence_band_top_eV": {"300 K": [-0.13, -0.07, 0.0, 0.1], "600 K": [-0.32, -0.2, -0.08, 0.07], "900 K": [-0.54, -0.36, -0.18, 0.02]}, "conductivity_mass_in_electron_masses": {"300 K": [2.1, 2.1, 2.1, 2.4], "600 K": [2.7, 2.7, 2.7, 3.1], "900 K": [3.5, 3.5, 3.6, 4.0]}, "seebeck_mass_in_electron_masses": {"300 K": [3.3, 3.3, 3.3, 3.2], "600 K": [3.1, 3.1, 3.0, 2.8], "900 K": [2.8, 2.8, 2.8, 2.6]}, "highest_power_factor_over_relaxation_time_1e10_W_per_m_K2_s": {"300 K": 12, "600 K": 19, "900 K": 22}, "doping_at_that_power_factor_per_cm3": {"300 K": 4e+20, "600 K": 6e+20, "900 K": 9e+20}, "seebeck_coefficient_at_that_power_factor_microvolt_per_K": {"300 K": 146, "600 K": 182, "900 K": 189}, "gap_of_these_bands_eV": 4.14}, "ground_state": {"method": "r²SCAN+rVV10", "program": "dft", "energy_above_hull_meV_per_atom": 0, "magnetic_order": "none"}, "notes_on_the_results": {"notes": ["The bands have a gap of 4.14 eV, against a gap of 4.32 eV without spin–orbit coupling.", "Within 0.3 eV of their top, the valence bands have maxima at Γ (one valley, shared by 2 bands), at K (2 valleys, 0.26 eV lower) and at a point near k = (0.5, 0, 0.32) (6 valleys, in one spin–orbit branch, 0.28 eV lower). Here k is in the reciprocal axes of the conventional cell. Valleys with a barrier of under 15 meV between them count as one. Where the coupling parts the spins, a valley that is named for a point may lie beside it."]}, "run_times": {"this_property": ["r²SCAN single point, 2 runs (9 atoms): 7 s (45 k-points) and 13 s (200 k-points) on 4 vCPUs (AMD EPYC).", "r²SCAN single point with band energies, 2 runs (9 atoms, 45 k-points): 8 s (bands at 3 k-points) and 17 s (bands at 49 k-points) on 4 vCPUs (AMD EPYC).", "r²SCAN+SOC single point with band energies, 2 runs (9 atoms, 45 k-points): 13 s (bands at 25 k-points) and 16 s (bands at 44 k-points) on 16 vCPUs (AMD EPYC).", "r²SCAN+SOC single point with band energies (9 atoms, 45 k-points, bands at 3 k-points): 11 s on 4 vCPUs (AMD EPYC).", "BoltzTraP2, band interpolation and Boltzmann transport (9 atoms, 26 bands, 48 irreducible k-points): 7 s on 4 vCPUs (AMD EPYC).", "BoltzTraP2, band interpolation and search for valleys (9 atoms, 26 bands, 48 irreducible k-points): 3 s on 4 vCPUs (AMD EPYC).", "Together these used 12 vCPU-minutes."]}}